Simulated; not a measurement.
{"formula": "Mn4Pd3Au8", "space_group": "P4/mmm", "property": "plasma frequency and Fermi velocity", "method": {"name": "r²SCAN", "program": "The DFT code and BoltzTraP2 26.3.1", "known_error": "In our tests on 28 metals, its plasma frequencies missed the measured ones by 13% in the median and were mostly too high, most of all in the magnets Fe and FeSn, at 1.7 and 2.6 times the measured."}, "notes": ["BoltzTraP2 interpolated the bands from 1326 irreducible k-points. The sums over the Fermi surface are at 300 K, without spin–orbit coupling. The plasma frequency is Drude's, unscreened. All electrons are taken to have one mean free path λ, which isn't calculated. Correlations that make electrons heavier are left out.", "These are the figures of the magnetic order that is given, and can change much with that order.", "The remaining notes are on the crystal's structure and ground state.", "r²SCAN can give a metal moments that are too large, or that the real one lacks, and can choose the wrong order."], "caution": "The crystal's structure or ground state is in some doubt; see the notes after the results.", "structure": {"cell": {"a": 5.589, "c": 8.127}, "sites": [["Mn", "1a", 0, 0, 0], ["Mn", "1c", 0.5, 0.5, 0], ["Mn", "2e", 0, 0.5, 0.5], ["Pd", "1b", 0, 0, 0.5], ["Pd", "2f", 0, 0.5, 0], ["Au", "8r", 0.2525, 0.2525, 0.2542]], "relaxed_in": "r²SCAN", "starting_structure": "a calculated one from the Alexandria database"}, "values": {"plasma_frequency_eV": 5.36, "rms_fermi_velocity_1e5_m_per_s": 7.73, "resistivity_times_mean_free_path_1e-16_ohm_m2": 15.0, "lowest_plasma_frequency_eV": 5.23, "highest_plasma_frequency_eV": 5.42, "resistivity_times_mean_free_path_along_best_axis_1e-16_ohm_m2": 13.9, "resistivity_times_mean_free_path_along_worst_axis_1e-16_ohm_m2": 15.6, "spin_polarisation_of_current_percent": 43}, "ground_state": {"method": "r²SCAN", "program": "dft", "energy_above_hull_meV_per_atom": 52, "magnetic_order": "ferromagnetic", "kind_of_order_is_decided_in_this_method": false}, "notes_on_the_results": {"notes": ["The plasma frequency is 5.42 eV in the ab plane and 5.23 along c, with a root mean square of 5.36.", "The resistivity times λ is 15.6 × 10⁻¹⁶ Ω m² in the ab plane and 13.9 along c, with a harmonic mean of 15.0.", "The mean plasma frequency is 4.53 eV for the majority spin and 2.86 eV for the minority spin, which add in squares. In these sums the two spins have 0.13 and 0.19 states per eV and atom, with root-mean-square velocities of 10.3 and 5.35 × 10⁵ m/s. With one relaxation time, the current's spin polarisation is 43%, in favour of the majority spin.", "The remaining notes are on the crystal's structure and ground state.", "The crystal's relaxation moved far from the starting structure.", "The crystal's relaxation began in space group Pm-3m with 15 atoms in the primitive cell, and didn't keep that symmetry.", "The magnetic order is undecided, since an order that lay near or below parallel spins in rougher runs has no final run on this structure."]}, "run_times": {"this_property": ["r²SCAN single point with band energies, 20 runs (15 atoms, 360 k-points, spin-polarised): from 27 s (bands at 40 k-points) to 1.9 min (bands at 160 k-points) on 16 vCPUs, summing to 23 min.", "BoltzTraP2, band interpolation and Boltzmann transport, 5 runs (15 atoms): from 15 s (14 bands, 90 irreducible k-points) to 37 s (15 bands, 1,326 irreducible k-points) on 4 vCPUs (AMD EPYC), summing to 1.9 min.", "Together these used 6.4 vCPU-hours."]}}